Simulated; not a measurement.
{"material": "amorphous La₃₉Hf₃₂Al₂₉ oxide", "nominal_atomic_percent": {"Al": 10.9, "Hf": 12.03, "La": 14.66, "O": 62.41}, "how_its_cells_were_made": "The learned potential PET-MAD-S 1.6 cooled 6 melts of about 102 atoms (starting temperature 4300 to 4500 K) at 95 to 99 K/ps, with its pressure corrected to DFT's, to 45% of their starting temperature, and then to 300 K in a few ps. VASP, in r²SCAN+rVV10 without spin, then relaxed each glass's atoms and volume at 0 K. Springs kept the hot anions from pairing. So fast a quench leaves more disorder than a real glass has, and the composition may really crystallise or unmix.", "cell": "Number 6 of 6. One cell's values scatter about the glass's.", "atoms_in_the_cell": {"Al": 11, "Hf": 12, "La": 15, "O": 63}, "structure": {"method": "A learned potential's quench, last relaxed in r²SCAN+rVV10 by our DFT code.", "cubic_cell_side_angstrom": 11.242, "positions_angstrom": {"Al": [[9.41, 10.77, 6.21], [4.17, 11.06, 5.99], [9.06, 4.03, 10.13], [7.38, 10.07, 10.73], [0.98, 1.27, 5.73], [7.77, 0.14, 3.86], [4.34, 2.55, 1.07], [6.97, 5.76, 4.72], [5.43, 11.13, 1.58], [6.01, 6.36, 8.9], [10.65, 9.2, 8.67]], "Hf": [[0.75, 7.93, 3.02], [5.05, 0.21, 9.56], [1.27, 9.44, 5.75], [8.57, 6.96, 10.15], [5.71, 8.85, 3.53], [10.8, 2.05, 3.31], [6.21, 3.51, 9.94], [0.66, 2.74, 0.38], [5.1, 2.84, 4.14], [6.12, 5.72, 1.39], [3.44, 5.23, 10.02], [3.3, 8.65, 8.28]], "La": [[6.68, 9.14, 7.03], [0.73, 6.82, 10.97], [2.62, 5.95, 5.99], [9.53, 5.34, 2.1], [2.43, 4.79, 2.58], [8.49, 3.07, 5.66], [7.94, 2.14, 1.45], [9.09, 1.03, 9.12], [2.35, 0.14, 2.4], [1.57, 0.29, 8.87], [9.9, 6.9, 6.6], [0.52, 3.85, 8.24], [10.12, 10.16, 1.12], [4.03, 2.86, 7.39], [3.84, 8.32, 0.49]], "O": [[10.13, 8.28, 2.39], [9.52, 3.53, 8.46], [1.46, 4.43, 10.55], [3.47, 1.37, 9.16], [7.2, 5.47, 3.02], [4.98, 7.61, 8.06], [0.44, 3.56, 2.32], [8.75, 1.0, 6.87], [7.49, 7.3, 8.43], [5.73, 10.04, 0.09], [6.44, 7.47, 4.91], [5.2, 7.37, 2.26], [6.98, 10.58, 9.08], [2.67, 7.21, 9.52], [2.84, 8.29, 6.35], [8.3, 0.14, 0.21], [6.67, 3.9, 0.7], [5.32, 6.43, 10.6], [11.14, 11.03, 5.99], [2.43, 11.14, 6.13], [1.59, 9.66, 3.8], [1.43, 1.39, 4.02], [9.85, 3.32, 0.44], [8.55, 5.52, 5.48], [9.32, 0.53, 3.07], [4.65, 1.45, 5.59], [0.21, 0.98, 1.48], [7.96, 2.57, 10.29], [11.24, 8.02, 5.09], [3.02, 6.07, 0.65], [4.28, 9.89, 2.27], [4.34, 3.63, 10.82], [3.48, 3.93, 4.88], [9.95, 5.56, 10.68], [1.07, 9.24, 7.97], [10.76, 2.37, 5.32], [3.42, 9.99, 9.85], [8.52, 8.8, 10.9], [6.21, 4.19, 5.21], [10.35, 7.55, 9.15], [10.71, 10.47, 9.85], [1.59, 2.09, 7.18], [8.09, 10.24, 5.16], [4.64, 1.31, 2.53], [5.39, 1.25, 0.23], [2.2, 6.67, 3.86], [5.9, 1.95, 8.69], [7.81, 6.49, 0.75], [5.24, 4.79, 8.58], [7.58, 5.09, 9.65], [0.45, 6.19, 1.92], [6.77, 10.46, 2.68], [4.66, 10.44, 7.62], [0.24, 1.91, 9.84], [4.69, 3.88, 2.33], [2.57, 2.28, 1.04], [9.42, 9.45, 7.4], [7.01, 1.73, 4.04], [5.04, 9.86, 5.07], [0.45, 5.59, 6.68], [2.74, 4.71, 8.14], [9.19, 3.3, 3.28], [1.45, 8.77, 1.19]]}}, "density": {"method": "The volume that VASP's r²SCAN+rVV10 gave after the learned potential's quench.", "known_error": "It was 4% from the measured density (root mean square) in 45 oxide glasses and dense films.", "g_per_cm3": 6.46}, "thermal_conductivity": {"method": "Calculated by the harmonic theory of Allen and Feldman, in r²SCAN+rVV10 without spin, by our plane-wave PAW DFT code. That relaxed the cell's atoms again at its volume, to 0.003 eV/Å, and found its force constants by perturbation theory, at 500 eV and Γ. They were interpolated to 4×4×4 wavevectors, with the long-ranged forces of the Born charges. A mode's diffusivity sums its couplings to the others by the heat flux, and we gave that sum's delta function a Gaussian's standard deviation of 1.1 meV, which is four spacings of the lower half of the modes. The modes have Bose–Einstein statistics, and the structure is frozen at every temperature. Anharmonicity, the long free paths of sound waves, any electrons' heat and a film's interfaces are left out.", "known_error": "It usually reads low, and it failed its check on films. For about 55 bulk oxide glasses at room temperature, it gave a median 0.8 of the measured value, and 0.65 to 1.1 for eight in ten. About a quarter of those were measured as diffusivities, which we multiplied by our own heat capacities. For 19 oxide and nitride films the median was 0.8 too, but that range was 0.5 to 1.6, and it predicted the changes between one laboratory's films no better than assuming none. In–Zn and In–Ga–Zn oxides read 0.45 to 0.75, and no oxide of Hf or Zr could be checked. Other temperatures are nearly unchecked, and the cold values can be much lower still, as Si₃N₄'s was at 100 K.", "at_300_k_w_per_m_k": 0.726, "along_x_y_and_z_at_300_k_w_per_m_k": [0.733, 0.752, 0.694], "by_temperature_w_per_m_k": {"100 K": 0.357, "150 K": 0.495, "200 K": 0.599, "250 K": 0.673, "300 K": 0.726, "400 K": 0.791, "500 K": 0.828, "600 K": 0.849}}, "dielectric_response": {"method": "Perturbation theory in r²SCAN+rVV10 by our DFT code, on a shifted 2×2×2 mesh, with the ions' part from the harmonic modes at Γ. One soft mode can dominate that part in a cell.", "known_error": "These weren't themselves checked against measurements. In 356 oxide cells both constants were a median 2% above those of a method in VASP, whose static constant erred by about 25% against measured oxides. That one was 1.6 to 1.8 times too high for five of nine films with much La or Zr, and only 0.4 to 0.6 of the four highest measured constants, those of Nb₂O₅, SrTa₂O₆, LaLuO₃ and a bismuth borate.", "electronic_dielectric_constant": 3.83, "static_dielectric_constant": 16.5, "mean_born_charges_e": {"Al": 2.82, "Hf": 4.73, "La": 4.07, "O": -2.36}}, "run_times": ["r²SCAN+rVV10 relaxation, perturbation theory with a field and Allen–Feldman sums in our DFT code (101 atoms): 643 s on 16 vCPUs (AMD EPYC)."]}